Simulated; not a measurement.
{"formula": "Ca3Ta2O8", "space_group": "Cmce", "property": "infrared spectrum", "method": {"name": "r²SCAN, from the harmonic vibrations at Γ and the Born charges", "program": "dft", "known_error": "In our tests of r²SCAN on 200 measured infrared and Raman lines of 41 crystals, half of the frequencies were within 1.6% and nine in ten within 7%, soft ones worst, but no intensity was compared with a measurement."}, "notes": ["By symmetry, the optical modes are 10Ag + 8B1g + 7B2g + 11B3g, seen in Raman spectra alone; 12B1u + 11B2u + 8B3u, seen in infrared spectra alone; and 8Au, seen in neither.", "Only a few kinds of bond are examined in naming a mode's motion, so it may also stretch others.", "The lines are at their harmonic, transverse frequencies. Stability away from Γ wasn't calculated. Intensities are areas, averaged over directions and for a mole of the formula as it's written. A relative one has the largest as 100, and is null where symmetry forbids the line. Brackets give the direction of the field that is absorbed. Only the main shares of the kinetic energy are given.", "The values leave out spin–orbit coupling.", "The remaining notes are on the crystal's structure and ground state.", "In a wide-gap oxide of Ti, V, Nb, Ta, Mo or W, the gap in r²SCAN is typically 0 to 15% below the measured edge of absorption, by our tests."], "caution": "Some of these results are doubtful; see the notes after them.", "values": {"infrared_active_lines": 31, "strongest_line_cm-1": 715, "its_intensity_km_per_mol": 1778, "total_intensity_km_per_mol": 8992, "highest_polar_longitudinal_frequency_cm-1": 871, "lines": [{"frequency_cm-1": 71, "symmetry": "B1g", "relative_intensity": null, "raman_active": true, "kinetic_energy": "Ta 77%, O 22%", "motion": "shifts TaO₄ groups"}, {"frequency_cm-1": 75, "symmetry": "Ag", "relative_intensity": null, "raman_active": true, "kinetic_energy": "Ta 66%, O 18%, Ca 16%", "motion": "shifts TaO₄ groups"}, {"frequency_cm-1": 76, "symmetry": "B2g", "relative_intensity": null, "raman_active": true, "kinetic_energy": "Ta 77%, O 20%", "motion": "shifts TaO₄ groups"}, {"frequency_cm-1": 80, "symmetry": "Au", "relative_intensity": null, "raman_active": false, "kinetic_energy": "Ta 76%, O 16%", "motion": "shifts TaO₄ groups"}, {"frequency_cm-1": 97, "symmetry": "B1u (∥ c)", "relative_intensity": 0, "raman_active": false, "kinetic_energy": "Ta 68%, O 22%", "motion": "shifts TaO₄ groups"}, {"frequency_cm-1": 105, "symmetry": "B2u (∥ b)", "relative_intensity": 0, "raman_active": false, "kinetic_energy": "Ta 72%, O 25%", "motion": "shifts TaO₄ groups"}, {"frequency_cm-1": 110, "symmetry": "B3g", "relative_intensity": null, "raman_active": true, "kinetic_energy": "Ta 79%, O 18%", "motion": "shifts TaO₄ groups"}, {"frequency_cm-1": 117, "symmetry": "B3g", "relative_intensity": null, "raman_active": true, "kinetic_energy": "Ta 83%", "motion": "shifts TaO₄ groups"}, {"frequency_cm-1": 119, "symmetry": "Ag", "relative_intensity": null, "raman_active": true, "kinetic_energy": "Ta 81%, O 18%", "motion": "shifts TaO₄ groups"}, {"frequency_cm-1": 122, "symmetry": "B3u (∥ a)", "relative_intensity": 0, "raman_active": false, "kinetic_energy": "Ca 74%, O 26%"}, {"frequency_cm-1": 123, "symmetry": "B1u (∥ c)", "relative_intensity": 0, "raman_active": false, "kinetic_energy": "Ca 68%, O 20%"}, {"frequency_cm-1": 129, "symmetry": "B1g", "relative_intensity": null, "raman_active": true, "kinetic_energy": "Ca 54%, O 46%"}, {"frequency_cm-1": 131, "symmetry": "B2u (∥ b)", "relative_intensity": 0, "raman_active": false, "kinetic_energy": "Ca 56%, O 31%"}, {"frequency_cm-1": 143, "symmetry": "Au", "relative_intensity": null, "raman_active": false, "kinetic_energy": "Ca 74%, O 26%"}, {"frequency_cm-1": 149, "symmetry": "B2g", "relative_intensity": null, "raman_active": true, "kinetic_energy": "Ca 51%, O 49%"}, {"frequency_cm-1": 155, "symmetry": "B1g", "relative_intensity": null, "raman_active": true, "kinetic_energy": "Ca 78%, O 19%"}, {"frequency_cm-1": 170, "symmetry": "B3u (∥ a)", "relative_intensity": 5, "raman_active": false, "kinetic_energy": "Ca 63%, Ta 20%, O 17%"}, {"frequency_cm-1": 194, "symmetry": "B1u (∥ c)", "relative_intensity": 4, "raman_active": false, "kinetic_energy": "O 48%, Ca 48%"}, {"frequency_cm-1": 195, "symmetry": "B3g", "relative_intensity": null, "raman_active": true, "kinetic_energy": "O 85%", "motion": "turns TaO₄ groups"}, {"frequency_cm-1": 195, "symmetry": "Ag", "relative_intensity": null, "raman_active": true, "kinetic_energy": "O 59%, Ca 23%, Ta 17%"}, {"frequency_cm-1": 203, "symmetry": "B2u (∥ b)", "relative_intensity": 7, "raman_active": false, "kinetic_energy": "Ca 65%, O 18%, Ta 17%"}, {"frequency_cm-1": 203, "symmetry": "B1u (∥ c)", "relative_intensity": 0, "raman_active": false, "kinetic_energy": "O 50%, Ca 29%, Ta 21%"}, {"frequency_cm-1": 227, "symmetry": "Au", "relative_intensity": null, "raman_active": false, "kinetic_energy": "Ca 61%, O 38%"}, {"frequency_cm-1": 227, "symmetry": "B2g", "relative_intensity": null, "raman_active": true, "kinetic_energy": "O 73%, Ca 23%", "motion": "turns TaO₄ groups"}, {"frequency_cm-1": 228, "symmetry": "B3g", "relative_intensity": null, "raman_active": true, "kinetic_energy": "Ca 74%, O 20%"}, {"frequency_cm-1": 238, "symmetry": "B1g", "relative_intensity": null, "raman_active": true, "kinetic_energy": "O 95%", "motion": "turns TaO₄ groups"}, {"frequency_cm-1": 243, "symmetry": "B3u (∥ a)", "relative_intensity": 15, "raman_active": false, "kinetic_energy": "O 70%, Ca 28%"}, {"frequency_cm-1": 254, "symmetry": "B3u (∥ a)", "relative_intensity": 5, "raman_active": false, "kinetic_energy": "Ca 63%, O 32%"}, {"frequency_cm-1": 256, "symmetry": "B2u (∥ b)", "relative_intensity": 22, "raman_active": false, "kinetic_energy": "O 71%, Ca 26%", "motion": "bends TaO₄ groups"}, {"frequency_cm-1": 258, "symmetry": "B2g", "relative_intensity": null, "raman_active": true, "kinetic_energy": "O 78%, Ca 19%", "motion": "turns TaO₄ groups"}, {"frequency_cm-1": 260, "symmetry": "Au", "relative_intensity": null, "raman_active": false, "kinetic_energy": "O 61%, Ca 33%"}, {"frequency_cm-1": 264, "symmetry": "B2u (∥ b)", "relative_intensity": 5, "raman_active": false, "kinetic_energy": "O 65%, Ca 30%"}, {"frequency_cm-1": 270, "symmetry": "B1u (∥ c)", "relative_intensity": 19, "raman_active": false, "kinetic_energy": "Ca 71%, O 24%"}, {"frequency_cm-1": 275, "symmetry": "B1g", "relative_intensity": null, "raman_active": true, "kinetic_energy": "O 59%, Ca 39%"}, {"frequency_cm-1": 276, "symmetry": "Ag", "relative_intensity": null, "raman_active": true, "kinetic_energy": "Ca 54%, O 41%"}, {"frequency_cm-1": 278, "symmetry": "B3u (∥ a)", "relative_intensity": 7, "raman_active": false, "kinetic_energy": "O 73%, Ca 26%", "motion": "turns TaO₄ groups"}, {"frequency_cm-1": 279, "symmetry": "B1u (∥ c)", "relative_intensity": 0, "raman_active": false, "kinetic_energy": "O 66%, Ca 27%", "motion": "bends TaO₄ groups"}, {"frequency_cm-1": 286, "symmetry": "B2u (∥ b)", "relative_intensity": 16, "raman_active": false, "kinetic_energy": "Ca 78%, O 18%"}, {"frequency_cm-1": 304, "symmetry": "Au", "relative_intensity": null, "raman_active": false, "kinetic_energy": "O 79%, Ca 20%", "motion": "turns TaO₄ groups"}, {"frequency_cm-1": 308, "symmetry": "Ag", "relative_intensity": null, "raman_active": true, "kinetic_energy": "O 98%", "motion": "bends TaO₄ groups"}, {"frequency_cm-1": 309, "symmetry": "B3g", "relative_intensity": null, "raman_active": true, "kinetic_energy": "Ca 76%, O 22%"}, {"frequency_cm-1": 311, "symmetry": "B1g", "relative_intensity": null, "raman_active": true, "kinetic_energy": "O 87%", "motion": "bends TaO₄ groups"}, {"frequency_cm-1": 314, "symmetry": "B1u (∥ c)", "relative_intensity": 25, "raman_active": false, "kinetic_energy": "O 58%, Ca 41%"}, {"frequency_cm-1": 332, "symmetry": "B1u (∥ c)", "relative_intensity": 6, "raman_active": false, "kinetic_energy": "Ca 77%, O 22%"}, {"frequency_cm-1": 334, "symmetry": "B3u (∥ a)", "relative_intensity": 13, "raman_active": false, "kinetic_energy": "O 88%", "motion": "bends TaO₄ groups"}, {"frequency_cm-1": 353, "symmetry": "B3g", "relative_intensity": null, "raman_active": true, "kinetic_energy": "O 89%", "motion": "bends TaO₄ groups"}, {"frequency_cm-1": 357, "symmetry": "B3g", "relative_intensity": null, "raman_active": true, "kinetic_energy": "O 79%, Ca 17%", "motion": "bends TaO₄ groups"}, {"frequency_cm-1": 357, "symmetry": "B2u (∥ b)", "relative_intensity": 0, "raman_active": false, "kinetic_energy": "O 91%", "motion": "bends TaO₄ groups"}, {"frequency_cm-1": 366, "symmetry": "Au", "relative_intensity": null, "raman_active": false, "kinetic_energy": "O 99%", "motion": "bends TaO₄ groups"}, {"frequency_cm-1": 378, "symmetry": "Ag", "relative_intensity": null, "raman_active": true, "kinetic_energy": "O 93%", "motion": "bends TaO₄ groups"}, {"frequency_cm-1": 381, "symmetry": "B2g", "relative_intensity": null, "raman_active": true, "kinetic_energy": "O 95%", "motion": "bends TaO₄ groups"}, {"frequency_cm-1": 388, "symmetry": "B1g", "relative_intensity": null, "raman_active": true, "kinetic_energy": "O 84%, Ca 16%", "motion": "bends TaO₄ groups"}, {"frequency_cm-1": 390, "symmetry": "B3u (∥ a)", "relative_intensity": 16, "raman_active": false, "kinetic_energy": "O 85%", "motion": "bends TaO₄ groups"}, {"frequency_cm-1": 394, "symmetry": "B2u (∥ b)", "relative_intensity": 4, "raman_active": false, "kinetic_energy": "O 83%, Ca 16%", "motion": "bends TaO₄ groups"}, {"frequency_cm-1": 399, "symmetry": "B1u (∥ c)", "relative_intensity": 0, "raman_active": false, "kinetic_energy": "O 91%", "motion": "bends TaO₄ groups"}, {"frequency_cm-1": 404, "symmetry": "B3g", "relative_intensity": null, "raman_active": true, "kinetic_energy": "O 94%", "motion": "bends TaO₄ groups"}, {"frequency_cm-1": 405, "symmetry": "Ag", "relative_intensity": null, "raman_active": true, "kinetic_energy": "O 97%", "motion": "bends TaO₄ groups"}, {"frequency_cm-1": 425, "symmetry": "B2g", "relative_intensity": null, "raman_active": true, "kinetic_energy": "O 96%", "motion": "bends TaO₄ groups"}, {"frequency_cm-1": 430, "symmetry": "Au", "relative_intensity": null, "raman_active": false, "kinetic_energy": "O 94%", "motion": "bends TaO₄ groups"}, {"frequency_cm-1": 645, "symmetry": "B1u (∥ c)", "relative_intensity": 66, "raman_active": false, "kinetic_energy": "O 87%", "motion": "stretches Ta–O antisymmetrically"}, {"frequency_cm-1": 650, "symmetry": "B2u (∥ b)", "relative_intensity": 96, "raman_active": false, "kinetic_energy": "O 88%", "motion": "stretches Ta–O antisymmetrically"}, {"frequency_cm-1": 652, "symmetry": "Ag", "relative_intensity": null, "raman_active": true, "kinetic_energy": "O 88%", "motion": "stretches Ta–O antisymmetrically"}, {"frequency_cm-1": 687, "symmetry": "B3g", "relative_intensity": null, "raman_active": true, "kinetic_energy": "O 90%", "motion": "stretches Ta–O antisymmetrically"}, {"frequency_cm-1": 715, "symmetry": "B1g", "relative_intensity": null, "raman_active": true, "kinetic_energy": "O 88%", "motion": "stretches Ta–O antisymmetrically"}, {"frequency_cm-1": 715, "symmetry": "B3u (∥ a)", "relative_intensity": 100, "raman_active": false, "kinetic_energy": "O 88%", "motion": "stretches Ta–O antisymmetrically"}, {"frequency_cm-1": 732, "symmetry": "B1u (∥ c)", "relative_intensity": 48, "raman_active": false, "kinetic_energy": "O 90%", "motion": "stretches Ta–O antisymmetrically"}, {"frequency_cm-1": 732, "symmetry": "Ag", "relative_intensity": null, "raman_active": true, "kinetic_energy": "O 89%", "motion": "stretches Ta–O antisymmetrically"}, {"frequency_cm-1": 734, "symmetry": "Au", "relative_intensity": null, "raman_active": false, "kinetic_energy": "O 88%", "motion": "stretches Ta–O antisymmetrically"}, {"frequency_cm-1": 734, "symmetry": "B2g", "relative_intensity": null, "raman_active": true, "kinetic_energy": "O 89%", "motion": "stretches Ta–O antisymmetrically"}, {"frequency_cm-1": 760, "symmetry": "B3g", "relative_intensity": null, "raman_active": true, "kinetic_energy": "O 88%", "motion": "stretches Ta–O antisymmetrically"}, {"frequency_cm-1": 800, "symmetry": "B2u (∥ b)", "relative_intensity": 20, "raman_active": false, "kinetic_energy": "O 91%", "motion": "stretches Ta–O antisymmetrically"}, {"frequency_cm-1": 853, "symmetry": "B1u (∥ c)", "relative_intensity": 2, "raman_active": false, "kinetic_energy": "O 99%", "motion": "stretches Ta–O symmetrically"}, {"frequency_cm-1": 861, "symmetry": "B3g", "relative_intensity": null, "raman_active": true, "kinetic_energy": "O 99%", "motion": "stretches Ta–O symmetrically"}, {"frequency_cm-1": 862, "symmetry": "B2u (∥ b)", "relative_intensity": 3, "raman_active": false, "kinetic_energy": "O 99%", "motion": "stretches Ta–O symmetrically"}, {"frequency_cm-1": 868, "symmetry": "Ag", "relative_intensity": null, "raman_active": true, "kinetic_energy": "O 100%", "motion": "stretches Ta–O symmetrically"}]}, "structure": {"cell": {"a": 6.791, "b": 12.611, "c": 9.216}, "sites": [["Ca", "4a", 0, 0, 0], ["Ca", "8e", 0.25, 0.142, 0.25], ["Ta", "8f", 0, 0.1148, 0.6179], ["O", "8f", 0, 0.0024, 0.252], ["O", "8f", 0, 0.2406, 0.7211], ["O", "16g", 0.2209, 0.114, 0.5015]], "relaxed_in": "r²SCAN", "starting_structure": "a calculated one from the Alexandria database"}, "ground_state": {"method": "r²SCAN", "program": "dft", "energy_above_hull_meV_per_atom": 95, "magnetic_order": "none"}, "notes_on_the_results": {"notes": ["The second strongest line, at 650 cm⁻¹, is 96% as strong as the strongest, so a small error could make them change places.", "The Born charges, as means over directions and each element's atoms, are 2.63 for Ca, 3.85 for Ta and −1.95 for O. A line's dipole needn't follow from the mean Born charges, since their principal values run from 1.93 to 3.28 for Ca and from −3.50 to −0.96 for O.", "The remaining notes are on the crystal's structure and ground state.", "Another structure of this formula, one from the Materials Project in space group I4_1/a, lies 70 meV per atom below the crystal."]}, "run_times": {"this_property": ["r²SCAN DFPT Γ-point phonons, permittivity and Born charges with their ground state (26 atoms, 24 k-points, further k-points of its own for the field's response): 63 s on 16 vCPUs (AMD EPYC)."]}}